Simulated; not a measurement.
{"formula": "Sr2LaPtO6", "space_group": "Fm-3m", "property": "magnetic ordering temperature, exchange couplings and magnons", "method": {"name": "r²SCAN linear response, with a classical Monte Carlo", "program": "The DFT code and UppASD 6.0.2"}, "notes": ["These values belong to the calculated collinear order, which may well not be the real one, and another order would have others.", "The spins are turned slightly, with all the electrons free to relax, and the energy is mapped on E = −Σ J e·e over pairs of unit vectors, so a positive J favours parallel spins.", "The Curie–Weiss temperature is much rougher than an ordering temperature, and can have the wrong sign where couplings compete.", "A coupling's neighbours are the number of such pairs that an atom of its first site has, on average.", "The values leave out spin–orbit coupling.", "The remaining notes are on the crystal's structure and ground state.", "Without a U, r²SCAN can turn an insulating oxide or halide with moments into a metal.", "The magnetic orders were compared without spin–orbit coupling, which is strong on Pt, and can change which is lowest.", "r²SCAN can give a metal moments that are too large, or that the real one lacks, and can choose the wrong order."], "caution": "Some of these results are doubtful; see the notes after them.", "values": {"curie_temperature_K": 128, "mean_field_temperature_K": 198, "curie_weiss_temperature_K": 198, "model_keeps_the_order": true, "magnon_bandwidth_meV": 153, "spin_wave_stiffness_meV_Å2": 229, "exchange_stiffness_pJ_per_m": 0.59, "mean_spins_with_what_they_induce_μB": {"Pt": 0.98}, "chief_couplings": [{"pair": "Pt–Pt", "distance_Å": 6.0, "neighbours": 12, "J_meV": 5.61}, {"pair": "Pt–Pt", "distance_Å": 8.49, "neighbours": 6, "J_meV": -0.36}, {"pair": "Pt–Pt", "distance_Å": 10.39, "neighbours": 24, "J_meV": -0.4}, {"pair": "Pt–Pt", "distance_Å": 13.42, "neighbours": 24, "J_meV": -0.26}]}, "structure": {"cell": {"a": 8.486}, "sites": [["Sr", "8c", 0.25, 0.25, 0.25], ["La", "4a", 0, 0, 0], ["Pt", "4b", 0.5, 0.5, 0.5], ["O", "24e", 0.2699, 0, 0]], "relaxed_in": "r²SCAN", "starting_structure": "a calculated one from the Alexandria database"}, "ground_state": {"method": "r²SCAN", "program": "dft", "energy_above_hull_meV_per_atom": 118, "magnetic_order": "ferromagnetic"}, "notes_on_the_results": {"notes": ["An oxide or a halide without a gap is often a false metal, whose couplings can be far from the real crystal's.", "In this calculation it is a metal.", "All of one atom's couplings add up to: Pt +51.2 meV. The model fades them out between 12 and 24 Å, and each sum is of the faded ones, though the chief couplings are given whole.", "In the model this order is stable against every small turn, so no spiral, canting or other order lies lower.", "Moments this small change their size as they turn, which the model leaves out, so the temperatures may be wrong by a factor of two or more.", "The magnons are from linear spin-wave theory without anisotropy. The higher magnons would be broadened by the electrons' spin flips. The model holds these small moments at a fixed size, so its magnons may be far off.", "The response is on a k-mesh of 512 points, with a smearing of 0.1 eV.", "A metal's distant couplings converge slowly. In our test on 142 metals of up to 16 atoms, by the force theorem, a k-mesh 1.5 times as fine, with the couplings faded out by 36 Å, changed the mean-field temperature by a median 1%. It changed those stiffnesses and magnon speeds that we would give as values by a median 3%, and one in ten by over 14%, and it reversed the order's stability against small turns in 9 of the metals.", "The remaining notes are on the crystal's structure and ground state.", "The Pt ions lie on a symmetry axis and, by a rough count from the net moment, may have their d level partly filled. Uniform strains that split it led to no clearly lower state, but no run started from a Jahn–Teller distortion that alternates from ion to ion. So r²SCAN could have missed a gap that needs such a distortion, or an order of the orbitals or charges.", "Spin–orbit coupling takes the ground state's largest spin moment from 0.37 to 0.08 μB."]}, "run_times": {"this_property": ["r²SCAN single point (10 atoms, 5×5×5 k-mesh, spin-polarised, light settings): 8 s on 4 vCPUs (Intel Xeon).", "r²SCAN single point with exchange couplings (10 atoms, 8×8×8 k-mesh, spin-polarised): 4.7 min on 4 vCPUs (Intel Xeon).", "UppASD, classical Heisenberg Monte Carlo temperature scan with the model's ground state and spin waves (1 spin and 184 couplings per cell, supercells of some thousands of spins): 4.0 min on 2 vCPUs (AMD EPYC).", "Together these used 28 vCPU-minutes."]}}